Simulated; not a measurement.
{"formula": "Zn3Se2S", "space_group": "Cc", "property": "core-level binding energy in X-ray photoemission", "of": {"line": "S 2p3/2"}, "method": {"name": "HSE06 without the valence electrons' spin–orbit coupling, with a core electron taken out of one atom in a supercell of 36 atoms, and the valence electrons relaxed (ΔSCF)", "program": "dft", "known_error": "In our tests without moments, this calculation in HSE06 missed 25 measured lines of B to Ti by 0.45 eV on average, mostly on the low side."}, "notes": ["The hole leaves the supercell charged. The DFT code adds 0.36 eV for its periodic images, with the electrons' permittivity of 6.1 that it gives in r²SCAN.", "Counted from the valence band's top, an energy tells as much of that top as of the atom's charge, and a spectrum that is counted from the Fermi level would lie higher.", "The energies are the calculation's own, with no measured line to set their scale. In the supercell, the DFT code's search for a lower state of the electrons was off. Satellites, vibrations and surfaces are left out.", "The remaining notes are on the crystal's structure and ground state.", "The gap in r²SCAN is typically 20 to 30% too narrow, by our tests."], "structure": {"cell": {"a": 6.825, "b": 11.823, "c": 6.822, "beta": 109.44}, "sites": [["Zn", "4a", 0, 0.0775, 0], ["Zn", "4a", 0.0034, 0.2432, 0.513], ["Zn", "4a", 0.0186, 0.4165, 0.0135], ["Se", "4a", 0.3817, 0.084, 0.1335], ["Se", "4a", 0.3826, 0.2521, 0.6334], ["S", "4a", 0.3823, 0.4187, 0.1342]], "relaxed_in": "r²SCAN", "starting_structure": "a calculated one from the Alexandria database"}, "values": {"binding_energy_from_the_valence_band_top_eV": 160.64, "counted_from": "the valence band's top"}, "ground_state": {"method": "r²SCAN", "program": "dft", "energy_above_hull_meV_per_atom": 5, "magnetic_order": "none"}, "notes_on_the_results": {"notes": ["The same calculation in plain r²SCAN gives 163.09 eV. Part of that difference is the core's own, and alike in all of the element's crystals."]}, "run_times": {"this_property": ["HSE06 single point (12 atoms, 3×3×3 k-mesh): 18 s on 16 vCPUs (AMD EPYC).", "r²SCAN DFPT permittivity and Born charges with their ground state (12 atoms, 80 k-points, 7×7×7 k-mesh for the density and further k-points of its own for the field's response): 1.8 min on 16 vCPUs (AMD EPYC).", "pydefect, image-charge correction: 2 s on 4 vCPUs (Intel Xeon).", "HSE06 ΔSCF core-level binding energy from a ground state and a spin-polarised core-hole run (36 atoms, 9 k-points): 48 min on 16 vCPUs (AMD EPYC).", "r²SCAN single point (12 atoms, 3×3×3 k-mesh): 13 s on 4 vCPUs (AMD EPYC).", "r²SCAN ΔSCF core-level binding energy from a ground state and a spin-polarised core-hole run (36 atoms, 9 k-points): 69 s on 16 vCPUs (AMD EPYC).", "Together these used 14 vCPU-hours."]}}